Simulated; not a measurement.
{"formula": "UAl3", "space_group": "Pm-3m", "property": "plasma frequency and Fermi velocity", "method": {"name": "r²SCAN", "program": "The DFT code and BoltzTraP2 26.3.1", "known_error": "In our tests on 28 metals, its plasma frequencies missed the measured ones by 13% in the median and were mostly too high, most of all in the magnets Fe and FeSn, at 1.7 and 2.6 times the measured."}, "notes": ["BoltzTraP2 interpolated the bands from 328 irreducible k-points. The sums over the Fermi surface are at 300 K, without spin–orbit coupling. The plasma frequency is Drude's, unscreened. All electrons are taken to have one mean free path λ, which isn't calculated. Correlations that make electrons heavier are left out.", "In reality an actinide's 5f bands are much changed by spin–orbit coupling and by correlation, which are left out, so these figures are only a rough guide wherever those bands reach the Fermi level.", "These are the figures of the magnetic order that is given, and can change much with that order.", "The remaining notes are on the crystal's structure and ground state.", "A partly filled 5f shell has several states in r²SCAN, and a calculation can end in one that is up to 0.1 eV per atom above the lowest, with another gap and another ranking of the magnetic orders. In our tests, r²SCAN's volumes for metals with moments on uranium ran from 4% too small to 7% too large.", "DFT can miss strong correlation in the 5f bands of uranium, so the real states at the Fermi level may be quite different.", "r²SCAN can give a metal moments that are too large, or that the real one lacks, and can choose the wrong order."], "caution": "The crystal's structure or ground state is in some doubt; see the notes after the results.", "structure": {"cell": {"a": 4.288}, "sites": [["U", "1a", 0, 0, 0], ["Al", "3c", 0, 0.5, 0.5]], "relaxed_in": "r²SCAN", "starting_structure": "a calculated one from the Materials Project"}, "values": {"plasma_frequency_eV": 4.83, "rms_fermi_velocity_1e5_m_per_s": 5.82, "resistivity_times_mean_free_path_1e-16_ohm_m2": 13.7}, "ground_state": {"method": "r²SCAN", "program": "dft", "energy_above_hull_meV_per_atom": 0, "magnetic_order": "antiferromagnetic"}, "notes_on_the_results": {"notes": ["On their own k-mesh, these sums have 0.52 states per eV and atom at the Fermi level.", "The remaining notes are on the crystal's structure and ground state.", "The ground state's moments on uranium are the spins alone, without the orbital moments that spin–orbit coupling brings. The real moments on uranium, and their order, may be quite different, and in many such metals they vanish."]}, "run_times": {"this_property": ["r²SCAN single point with band energies, 2 runs (8 atoms, 8×8×8 k-mesh, spin-polarised): 22 s (bands at 29 k-points) and 27 s (bands at 56 k-points) on 4 vCPUs (AMD EPYC).", "r²SCAN single point with band energies, 5 runs (8 atoms, 8×8×8 k-mesh, spin-polarised): from 11 s to 18 s (both of those: bands at 320 k-points) on 16 vCPUs (AMD EPYC), summing to 77 s.", "BoltzTraP2, band interpolation and Boltzmann transport, 4 runs (8 atoms, 10 bands): from 8 s (29 irreducible k-points) to 23 s (328 irreducible k-points) on 4 vCPUs, summing to 64 s.", "Together these used 28 vCPU-minutes."]}}